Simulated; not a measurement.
{"formula": "Ac2AgIn3", "space_group": "Cm", "property": "plasma frequency and Fermi velocity", "method": {"name": "r²SCAN", "program": "The DFT code and BoltzTraP2 26.3.1", "known_error": "In our tests on 28 metals, its plasma frequencies missed the measured ones by 13% in the median and were mostly too high, most of all in the magnets Fe and FeSn, at 1.7 and 2.6 times the measured."}, "notes": ["BoltzTraP2 interpolated the bands from 2461 irreducible k-points. The sums over the Fermi surface are at 300 K, without spin–orbit coupling. The plasma frequency is Drude's, unscreened. All electrons are taken to have one mean free path λ, which isn't calculated. Correlations that make electrons heavier are left out."], "values": {"plasma_frequency_eV": 2.53, "rms_fermi_velocity_1e5_m_per_s": 3.81, "resistivity_times_mean_free_path_1e-16_ohm_m2": 32.9, "lowest_plasma_frequency_eV": 2.14, "highest_plasma_frequency_eV": 2.75, "resistivity_times_mean_free_path_along_best_axis_1e-16_ohm_m2": 28.9, "resistivity_times_mean_free_path_along_worst_axis_1e-16_ohm_m2": 40.6}, "structure": {"cell": {"a": 11.737, "b": 5.082, "c": 8.217, "beta": 133.66}, "sites": [["Ac", "2a", 0, 0, 0], ["Ac", "2a", 0.0728, 0, 0.5771], ["Ag", "2a", 0.3646, 0, 0.5618], ["In", "2a", 0.3735, 0, 0.1835], ["In", "2a", 0.6895, 0, 0.9857], ["In", "2a", 0.7038, 0, 0.4005]], "relaxed_in": "r²SCAN", "starting_structure": "a calculated one from the Alexandria database"}, "ground_state": {"method": "r²SCAN", "program": "dft", "energy_above_hull_meV_per_atom": 9, "magnetic_order": "none"}, "notes_on_the_results": {"notes": ["The plasma frequency is 2.75 eV along b, 2.66 at 7° from the normal to the bc plane and 2.14 at 7° from c, with a root mean square of 2.53. On their own k-mesh, these sums have 0.50 states per eV and atom at the Fermi level.", "The resistivity times λ is 28.9 × 10⁻¹⁶ Ω m² at 7° from the normal to the bc plane, 31.3 along b and 40.6 at 7° from c, with a harmonic mean of 32.9."]}, "run_times": {"this_property": ["r²SCAN single point with band energies, 7 runs (6 atoms, 256 k-points): from 24 s (bands at 140 k-points) to 3.2 min (bands at 2,461 k-points) on 16 vCPUs (Intel Xeon), summing to 8.1 min.", "BoltzTraP2, band interpolation and Boltzmann transport, 4 runs (6 atoms, 4 bands): from 3 s (140 irreducible k-points) to 25 s (2,461 irreducible k-points) on 4 vCPUs, summing to 36 s.", "Together these used 2.2 vCPU-hours."]}}